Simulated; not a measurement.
{"formula": "NiInSn", "space_group": "F-43m", "property": "Mössbauer parameters", "of": {"nucleus": "119Sn"}, "method": {"name": "r²SCAN", "program": "dft", "known_error": "In our tests its isomer shifts missed 27 measured ones by 0.12 mm/s on average, and its splittings were typically a quarter off, and too large for tin(II)."}, "notes": ["The parameters are for atoms at rest. Velocities are for the γ ray of 23.87 keV.", "The isomer shift is against CaSnO₃ or SnO₂, from the density at the nucleus by a straight line that is fitted to the measured shifts of 27 sites. How well it ranks similar crystals hasn't been tested.", "The values leave out spin–orbit coupling."], "structure": {"cell": {"a": 6.168}, "sites": [["Ni", "4a", 0, 0, 0], ["In", "4c", 0.25, 0.25, 0.25], ["Sn", "4d", 0.75, 0.75, 0.75]], "relaxed_in": "r²SCAN", "starting_structure": "a calculated one from the Open Quantum Materials Database"}, "values": {"sites": {"Sn": {"isomer_shift_mm_per_s": 1.8, "quadrupole_splitting_mm_per_s": 0}}}, "ground_state": {"method": "r²SCAN", "program": "dft", "energy_above_hull_meV_per_atom": 0, "magnetic_order": "none"}, "notes_on_the_results": {"notes": ["By Löwdin's projections, Sn's valence shell holds 1.34 s and 2.73 p electrons. These counts move charge from anions to cations, so they compare only between sites with like neighbours, and to about 0.03 electron. In a few test crystals an s electron was worth about +3.6 mm/s of shift, and a p electron −0.4."]}, "run_times": {"this_property": ["r²SCAN single point with electric field gradients, 2 runs (3 atoms): 12 s (19×19×19 k-mesh) and 26 s (26×26×26 k-mesh) on 4 vCPUs (AMD EPYC).", "r²SCAN single point (3 atoms, 15×15×15 k-mesh): 11 s on 4 vCPUs (AMD EPYC).", "Together these used 3.3 vCPU-minutes."]}}